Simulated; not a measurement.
{"formula": "NbSeS", "space_group": "R3m", "property": "a calculation that gave no result", "of": {"calculation": "magnetocrystalline anisotropy", "settings": {"functional": "r2SCAN", "self-consistent": false}}, "method": {"name": "magnetocrystalline anisotropy, for the crystal as relaxed in r²SCAN+rVV10", "program": "dft"}, "notes": ["The remaining notes are on the crystal's structure and ground state.", "r²SCAN+rVV10 can choose the wrong magnetic order, or give one to a crystal that really has none."], "caution": "The crystal's structure or ground state is in some doubt; see the notes after the results.", "structure": {"cell": {"a": 3.403, "c": 18.952}, "sites": [["Nb", "3a", 0, 0, 0], ["Se", "3a", 0, 0, 0.2428], ["S", "3a", 0, 0, 0.413]], "relaxed_in": "r²SCAN+rVV10", "starting_structure": "a calculated one from the Open Quantum Materials Database"}, "ground_state": {"method": "r²SCAN+rVV10", "program": "dft", "energy_above_hull_meV_per_atom": 13, "magnetic_order": "antiferromagnetic"}, "notes_on_the_results": {"notes": ["The anisotropy is not settled, since second variation couldn't be solved, and self-consistent runs alone aren't made for an order of so low a symmetry. The finest k-mesh has 90 points, with a smearing of 0.05 eV.", "The remaining notes are on the crystal's structure and ground state.", "In its magnetic order, a distortion shifts atoms by up to 0.01 Å, which is averaged out in the structure that is given.", "Calculated moments can open a gap as narrow as this crystal's in one that is really a metal, as r²SCAN's do in TaSe₂, though a real gap may also be wider."]}, "run_times": {"this_calculation": ["r²SCAN single point with force-theorem magnetic anisotropy, stopped by an error (12 atoms, 90 k-points, spin-polarised): 47 s on 16 vCPUs (AMD EPYC).", "r²SCAN single point (12 atoms, 90 k-points, spin-polarised): 1.8 min on 4 vCPUs (Intel Xeon).", "pymatgen, Ewald sums of magnetic dipoles: 1 s on 4 vCPUs (Intel Xeon).", "Together these used 20 vCPU-minutes."]}}